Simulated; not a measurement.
{"formula": "YTa2Fe2", "space_group": "I4/mmm", "property": "orbital make-up of the electronic states", "method": {"name": "r²SCAN, with Löwdin's projections of the states", "program": "our DFT code", "known_error": "In our tests on 61 crystals, our DFT code and VASP agreed within 0.05 eV on a centre and 1 point on a share nine times in ten, but another choice of orbitals often changes a share by 10 to 60% of itself, and typically moves a centre by 0.1 eV, or by 0.3 for an early metal's d and 0.7 for a metal's p."}, "notes": ["Our DFT code projects the states on free atoms' orbitals, made orthogonal by Löwdin's method, and our own script averages over energy, so counts and shares are approximate.", "A shell's centre is the mean energy of the middle 80% of its filled states, over all its element's atoms, and its marks are the means around their 10% and 90% points. Its count includes its share of the bonds, so a formally empty shell has one too.", "Energies are from the Fermi level, and states are counted down to −12 eV, or −17 for Y 4d and Ta 5d. A shell may have gaps between its marks, so its centre is a mean and needn't be a level. Weight in a distant band can pull a mark far out, and the centre too.", "Densities of states are of both spins, and are converged to about 5%, except beside narrow peaks and in dips. Those at the Fermi level are averaged over about 0.1 eV, so beside a steep edge they take in its tail.", "The rest of the states lies in shells that aren't named, such as most elements' outer s, or in no orbital, as between the atoms. Most metals' empty p shells aren't projected on, so their neighbours' counts and shares take in part of that weight.", "The d shell of Y is wide enough to take in part of the neighbours' states, so its weight in the filled states and at the Fermi level can be too high.", "These states are calculated without spin–orbit coupling, which would split Ta 5d.", "The remaining notes are on the crystal's structure and ground state.", "r²SCAN puts the magnetic metals Cr, Fe and Co too low in energy beside many of their compounds, so one that has been made can seem unstable, most of all where that element is among its competing phases.", "r²SCAN can give a metal moments that are too large, or that the real one lacks, and can choose the wrong order."], "values": {"filled_shells": {"Y 4d": {"electrons_per_atom": 2.1, "centre_eV": -2.06, "lower_mark_eV": -4.0, "upper_mark_eV": -0.3}, "Ta 5d": {"electrons_per_atom": 4.1, "centre_eV": -2.06, "lower_mark_eV": -3.7, "upper_mark_eV": -0.5}, "Fe 3d": {"electrons_per_atom": 6.9, "centre_eV": -1.9, "lower_mark_eV": -3.1, "upper_mark_eV": -0.6}}, "states_at_the_fermi_level_per_eV_per_atom": 0.46, "mean_states_per_eV_per_atom_in_ranges_from_the_fermi_level": {"−1.5 to 0 eV": 1.33, "−0.3 to 0 eV": 0.85, "0 to 0.3 eV": 0.36, "0 to 1.5 eV": 0.78}, "shares_at_the_fermi_level_percent": {"Fe 3d": 37, "Ta 5d": 32, "Y 4d": 14, "the rest": 17}, "states_at_the_fermi_level_per_eV_per_atom_of_its_element": {"Y 4d": 0.32, "Ta 5d": 0.36, "Fe 3d": 0.43}}, "structure": {"cell": {"a": 4.229, "c": 10.011}, "sites": [["Y", "2a", 0, 0, 0], ["Ta", "4d", 0, 0.5, 0.25], ["Fe", "4e", 0, 0, 0.3878]], "relaxed_in": "r²SCAN", "starting_structure": "a calculated one from the Alexandria database"}, "ground_state": {"method": "r²SCAN", "program": "our DFT code", "energy_above_hull_meV_per_atom": 196, "magnetic_order": "antiferromagnetic"}, "notes_on_the_results": {"notes": ["Within 1.5 eV of the Fermi level the density of states, per eV and atom and averaged over about 0.1 eV, is highest (2.39) at −1.25 eV. It stays above half of that from −1.88 to −1.02 eV, which reaches beyond those 1.5 eV. Within 1.5 eV of the Fermi level it is lowest (0.35) at +0.15 eV."]}, "run_times": {"this_property": ["Our DFT code, r²SCAN single point with density of states (5 atoms, 9×9×9 k-mesh, 17×17×17 k-mesh for the density of states, spin-polarised): 49 s on 16 vCPUs (AMD EPYC)."]}}